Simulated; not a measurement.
{"step": "Mo(PF2)2(PF3)2* → Mo(PF2)2(PF3)* + PF3*", "face": "Mo(110)", "about": "Part of a network of reactions for the thermal atomic layer deposition of Mo on itself. The slab was cut from the crystal at rev-vdW-DF2's lattice (a = 3.149 Å), and is 6.7 Å thick, with its lowest 50% of atoms held. In rev-vdW-DF2's tests of this slab with Cl, CO and an adatom, a finer k-mesh than the energies' moved an energy of adsorption by up to 0.03 eV (1.5%), a wider cell (where the site was the same) by 0.02 eV (0.8%), and more held layers by 0.02 eV (0.9%), where the percentages are of those energies' mean size. ", "method": "Plane-wave PAW DFT in our DFT code. rev-vdW-DF2 made the structures and vibrations, from starts that learned potentials proposed, and r²SCAN+rVV10, optB88-vdW and RPBE are single points on those structures. optB88-vdW is close kin to rev-vdW-DF2, so their agreement shows little, and RPBE has no dispersion, so it binds large fragments too weakly. A star marks what is adsorbed. Each fragment is alone in its cell on a clean face, where a film that grows is crowded and rough. Energies are electronic, with no zero-point energy unless they say so. The slab is Mo100, with its lowest 50 atoms held, in a cell of 1.75 nm² by 25 Å, with a dipole correction. Its k-mesh is 2×2 shifted for structures and 3×3 for energies, which are extrapolated from a Gaussian smearing of 0.2 eV. Each energy had a search for lower electronic states. rev-vdW-DF2's also tested for a magnet, and the other methods have spin only where it found one. Wavenumbers are with the slab held still, so by the reduced mass the stretch of a bond to one of its atoms is too low, by up to about half where that atom is much the lighter. Reactants and products are each at their lowest found, and apart, from runs that aren't among those timed here. Atoms count as bonded within 1.22 times the sum of their covalent radii plus 0.1 Å, and hollows of different stacking aren't told apart.", "search": "The learned potential PET-MAD began 18 scans and 40 guesses with the bonds half made, and refined the lowest, which it also tried at 24 other places. Another learned potential climbed from 32 copies of the lowest tops. DFT tried 1 of the lowest paths, and a lower one may exist. Moves between sites and conformers are taken to be faster than the step. One calculator jumped between all these structures, which is the likely cause of any warning on its trajectory's energy.", "known_errors": ["Against 15 barriers of small molecules on Ru, Rh, Ir and NiAl, derived from measurements (three are those of functionals that match molecular beams, one of them RPBE), the mean absolute error was 0.41 eV (46% of the mean size) in rev-vdW-DF2, 0.50 (55%) in r²SCAN+rVV10, 0.35 (39%) in optB88-vdW and 0.16 (18%) in RPBE. On average rev-vdW-DF2 put the 7 from the gas 0.56 eV (77%) too low, the 5 splittings on the surface 0.29 eV (31%) too low and the 3 recombinations 0.28 eV (22%) too high. In rev-vdW-DF2, 29 differences between them of over 0.2 eV (0.87 on average) were 58% off, and 86% had the right sign. So rev-vdW-DF2 missed our pass mark (0.2 eV and 25%, with differences under 50% off and 85% right in sign). RPBE met it. Trends between faces are barely tested. No measured case had a halogen, a precursor or a large ligand, or was on Mo or a silicide.", "In all 26 whole reactions that were checked against tabulated enthalpies (of metal halides, carbonyls and RuO₄), all four methods put the way from the gaseous precursor to the film too far uphill, by a mean 1.6 to 1.9 eV a molecule (47% to 57% of the mean size). Their spread doesn't show this error, and how it's shared among the steps is unknown.", "A random 162 steps were searched again on PET-MAD alone, about three times as hard and from another seed. In rev-vdW-DF2 its top was over 0.1 eV lower (about 14% of a typical barrier) in 24, and that much higher in 11. Only 10 of the lower ones were converged saddles that lead to the products, and those were at most 0.5 eV lower.", "As a test of the program alone, VASP made r²SCAN+rVV10 single points on the same structures for 1099 steps of smaller fragments without spin. Its barriers differed from our DFT code's by a mean 0.004 eV (0.6% of their mean size), and by at most 0.03."], "outcome": "On the lowest proposed path DFT couldn't converge this step's saddle, so the barrier is only an estimate, which may be too high or too low. The top is no stationary point: DFT relaxed it with its reacting coordinates held where PET-MAD's path was highest, and with springs on any other bond within the adsorbate that was about to part. Its distances from the slab were held too, as a first relaxation slid away from that point or was otherwise unsound. ", "reaction_energy_eV": {"rev-vdW-DF2": -0.49, "r²SCAN+rVV10": -0.53, "optB88-vdW": -0.41, "RPBE": -0.32, "range": "0.21 eV, 48% of their mean size (0.12 eV without RPBE)", "signs": "agree"}, "in_rev-vdW-DF2": {"apart": {"Mo(PF2)2(PF3)2*": "Mo to 4 Mo; P to 3 Mo (×2); F to 1 Mo (×2)", "Mo(PF2)2(PF3)*": "Mo to 4 Mo; P to 1 Mo; P to 4 Mo; P to 3 Mo", "PF3*": "F to 1 Mo; P to 2 Mo"}, "at_the_top": {"bonds_to_the_slab_Å": {"Mo1–Mo(s)": [2.42, 2.67, 2.96, 3.01], "P7–Mo(s)": [2.48, 2.49, 2.68], "P11–Mo(s)": [2.36, 2.78, 2.86], "F12–Mo(s)": [2.28], "F13–Mo(s)": [2.3], "P14–Mo(s)": [2.43, 2.62, 2.89, 3.04]}, "own_bonds_Å": {"Mo1–P3": 2.39, "F2–P3": 1.57, "P3–F4": 1.58, "P3–F5": 1.58, "F6–P7": 1.63, "P7–F8": 1.64, "P7–F9": 1.62, "Mo1–P11": 2.41, "F10–P11": 1.63, "P11–F12": 1.77, "Mo1–P14": 2.41, "F13–P14": 1.76, "P14–F15": 1.63}, "bader_charge_e": -2.08, "bader_charges_e": {"Mo1": 0.42, "F2": -0.79, "P3": 2.26, "F4": -0.8, "F5": -0.81, "F6": -0.79, "P7": 1.71, "F8": -0.8, "F9": -0.79, "F10": -0.79, "P11": 0.73, "F12": -0.76, "F13": -0.75, "P14": 0.69, "F15": -0.8}, "work_function_eV": {"clean": 4.84, "with_it": 5.43}, "d_band_centre_of_the_bonded_atoms_when_clean_eV": -0.2, "largest_move_of_a_slab_atom_Å": 0.1, "wavenumbers_cm-1": "147i 22 28 37 47 51 67 69 71 86 90 92 114 129 138 148 154 159 168 171 192 198 230 239 258 289 302 322 322 335 346 369 375 455 467 473 478 654 688 696 707 713 799 822 834", "structure_Å": "Mo1 0.00 0.00 2.00; F2 1.53 -0.02 5.05; P3 1.74 0.48 3.57; F4 2.16 1.97 3.89; F5 3.20 -0.11 3.37; F6 -5.14 -3.83 2.85; P7 -4.85 -2.53 1.92; F8 -5.99 -1.61 2.66; F9 -3.66 -2.00 2.89; F10 1.77 -2.78 3.28; P11 0.83 -2.26 2.06; F12 -0.16 -3.70 2.33; F13 0.06 3.57 2.38; P14 -0.98 2.20 1.99; F15 -1.98 2.68 3.18; Mo(s) -0.98 -1.45 -0.01; Mo(s) -1.93 1.10 0.04; Mo(s) 1.83 -1.43 0.09; Mo(s) 0.93 1.15 0.08; Mo(s) -3.68 -1.41 0.03; Mo(s) -6.42 -1.41 0.07; Mo(s) -5.50 -4.02 0.04; Mo(s) -0.04 -4.00 0.07; Mo(s) -0.02 3.73 0.09; Mo(s) -2.77 3.70 0.04"}}, "notes": ["Whatever has over nine atoms other than H is in a wider cell than the rest. Each energy is taken against its own cell's clean slab."], "doubts": ["Some of these results are doubtful; see the notes after them."], "notes_on_the_results": {"doubts": ["Mo(PF2)2(PF3)* has a ligand that touches its Mo only by another atom than the usual P, which is 3.47 Å away."]}, "run_times": ["a search for a fragment's poses with the learned potential PET-MAD (115 atoms): 1,820 s on 16 vCPUs (AMD EPYC).", "a search for a step's saddles with the learned potential PET-MAD (115 atoms): 3,168 s on 16 vCPUs (AMD EPYC).", "rev-vdW-DF2 search for a saddle and its ends in our DFT code, with the learned potential PET-MAD choosing the steps, 3 runs (115 atoms): 1,003 to 8,908 s each on 16 vCPUs (AMD EPYC).", "rev-vdW-DF2 relaxation of a slab in our DFT code (100 atoms): 112 s on 16 vCPUs (AMD EPYC).", "rev-vdW-DF2 single point on a slab in our DFT code, with a search for lower electronic states, 2 runs (100 atoms): 64 to 610 s each on 16 vCPUs (AMD EPYC).", "r²SCAN+rVV10 single point on a slab in our DFT code, with a search for lower electronic states, 2 runs (100 to 115 atoms): 253 to 565 s each on 16 vCPUs (AMD EPYC).", "optB88-vdW single point on a slab in our DFT code, with a search for lower electronic states, 2 runs (100 to 115 atoms): 78 to 117 s each on 16 vCPUs (AMD EPYC).", "RPBE single point on a slab in our DFT code, with a search for lower electronic states, 2 runs (100 to 115 atoms): 63 to 153 s each on 16 vCPUs (AMD EPYC).", "searches for saddles and their ends with a learned potential, and not DFT (115 atoms): 38 s on one shared H100.", "rev-vdW-DF2 relaxation of a held top in our DFT code, with the learned potential PET-MAD choosing the steps, 2 runs (115 atoms): 242 to 258 s each on 16 vCPUs (AMD EPYC).", "a run of our DFT code that needed more memory (115 atoms): 565 s on 16 vCPUs (AMD EPYC).", "rev-vdW-DF2 single point on a slab in our DFT code, with a search for lower electronic states (115 atoms): 244 s on 32 vCPUs (AMD EPYC).", "rev-vdW-DF2 force constants of an adsorbate by finite differences in our DFT code, 3 runs (115 atoms): 1,159 to 1,700 s each on 16 vCPUs (AMD EPYC)."]}